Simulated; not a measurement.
{"formula": "AgRhS2", "space_group": "P2_1/m", "property": "Seebeck coefficient against doping and temperature", "of": {"carriers": "holes"}, "method": {"name": "Boltzmann equation at a constant relaxation time, on HSE06's bands with spin–orbit coupling", "program": "The DFT code and BoltzTraP2 26.3.1", "known_error": "In our tests on 16 doped crystals with gaps under 1 eV in r²SCAN, it missed 66 measured coefficients by 20 μV/K in the median, and nine in ten by under 70. Our tests had bands that were fitted to HSE06's levels at fewer k-points."}, "notes": ["Each mass is that of one parabolic band with as many holes and the same conductivity or Seebeck coefficient.", "The values without an axis are for grains of all orientations side by side. In so low a symmetry the axes are the conductivity's principal ones, which are found anew at each doping and temperature.", "While one sign of carrier conducts, the coefficient depends on how the relaxation time changes with energy, and not on its length. The second set of values has scattering in proportion to the density of states, which in doped crystals missed measurements by more, nearly always falling short, and sometimes had the wrong sign.", "Doping only moves the Fermi level in the static crystal's bands, which is crude at 10²¹ per cm³. Phonon drag and polarons are left out, and whether the crystal can be so doped or so heated isn't calculated.", "The remaining notes are on the crystal's structure and ground state.", "r²SCAN puts Cu's and Ag's filled d levels too high, so such a compound's gap is typically 0.6 to 1.1 eV too narrow, and can close."], "caution": "Some of these results are doubtful; see the notes after them.", "structure": {"cell": {"a": 6.127, "b": 3.534, "c": 7.43, "beta": 105.97}, "sites": [["Ag", "2e", 0.2211, 0.25, 0.001], ["Rh", "2e", 0.7501, 0.25, 0.4971], ["S", "2e", 0.1362, 0.25, 0.6691], ["S", "2e", 0.3576, 0.25, 0.333]], "relaxed_in": "r²SCAN", "starting_structure": "a calculated one from the Open Quantum Materials Database"}, "values": {"net_doping_per_cm3": [1e+18, 1e+19, 1e+20, 1e+21], "seebeck_coefficient_microvolt_per_K": {"300 K": [700, 502, 303, 111], "600 K": [765, 567, 369, 174], "900 K": [802, 607, 409, 213]}, "seebeck_coefficient_with_scattering_by_density_of_states_microvolt_per_K": {"300 K": [693, 494, 296, 94], "600 K": [740, 542, 343, 142], "900 K": [758, 576, 377, 180]}, "seebeck_coefficient_by_axis_microvolt_per_K": {"best conducting": {"300 K": [692, 493, 294, 100], "600 K": [751, 552, 354, 159], "900 K": [784, 588, 389, 192]}, "second": {"300 K": [703, 504, 307, 122], "600 K": [784, 585, 387, 193], "900 K": [823, 628, 429, 233]}, "third": {"300 K": [712, 514, 315, 118], "600 K": [768, 570, 372, 176], "900 K": [806, 610, 412, 216]}}, "conductivity_over_relaxation_time_1e18_per_ohm_m_s": {"300 K": [0.014, 0.14, 1.4, 14], "600 K": [0.014, 0.14, 1.4, 13], "900 K": [0.013, 0.13, 1.3, 12]}, "conductivity_over_relaxation_time_by_axis_1e18_per_ohm_m_s": {"best conducting": {"300 K": [0.019, 0.19, 1.9, 19], "600 K": [0.018, 0.18, 1.8, 16], "900 K": [0.015, 0.15, 1.5, 14]}, "second": {"300 K": [0.011, 0.11, 1.1, 12], "600 K": [0.012, 0.12, 1.2, 12], "900 K": [0.012, 0.12, 1.2, 13]}, "third": {"300 K": [0.011, 0.11, 1.1, 12], "600 K": [0.011, 0.11, 1.1, 11], "900 K": [0.011, 0.11, 1.1, 11]}}, "undoped_seebeck_coefficient_microvolt_per_K": {"900 K": -683}, "undoped_seebeck_coefficient_with_scattering_by_density_of_states_microvolt_per_K": {"900 K": -899}, "undoped_seebeck_coefficient_by_axis_microvolt_per_K": {"best conducting": {"900 K": -660}, "second": {"900 K": -701}, "third": {"900 K": -692}}, "undoped_conductivity_over_relaxation_time_1e18_per_ohm_m_s": {"900 K": 0.0013}, "undoped_conductivity_over_relaxation_time_by_axis_1e18_per_ohm_m_s": {"best conducting": {"900 K": 0.0014}, "second": {"900 K": 0.0013}, "third": {"900 K": 0.0011}}, "undoped_carriers_of_each_sign_per_cm3": {"900 K": 1.5e+16}, "fermi_level_below_the_valence_band_top_eV": {"300 K": [-0.15, -0.09, -0.03, 0.06], "600 K": [-0.35, -0.23, -0.11, 0.04], "900 K": [-0.56, -0.38, -0.2, 0.0]}, "conductivity_mass_in_electron_masses": {"300 K": [2.0, 2.0, 2.0, 2.0], "600 K": [2.1, 2.1, 2.1, 2.1], "900 K": [2.2, 2.2, 2.2, 2.3]}, "seebeck_mass_in_electron_masses": {"300 K": [5.0, 4.9, 4.9, 4.1], "600 K": [4.1, 4.1, 4.1, 3.8], "900 K": [3.7, 3.7, 3.7, 3.6]}, "highest_power_factor_over_relaxation_time_1e10_W_per_m_K2_s": {"300 K": 19, "600 K": 41, "900 K": 57}, "doping_at_that_power_factor_per_cm3": {"300 K": 5e+20, "600 K": 1e+21, "900 K": 1e+21}, "seebeck_coefficient_at_that_power_factor_microvolt_per_K": {"300 K": 163, "600 K": 174, "900 K": 213}, "gap_of_these_bands_eV": 1.61}, "ground_state": {"method": "r²SCAN", "program": "dft", "energy_above_hull_meV_per_atom": 0, "magnetic_order": "none"}, "notes_on_the_results": {"notes": ["HSE06's levels were calculated at every k-point. A rough fit to them, from r²SCAN's bands, served only to choose the first of those k-points.", "The bands have a gap of 1.61 eV, against a gap of 0.90 eV in r²SCAN with spin–orbit coupling.", "Within 0.3 eV of their top, the valence bands have maxima at a point near k = (0.27, 0, −0.52) (one valley), at a point near k = (0, 0.12, 0.5) (one valley, 0.13 eV lower) and at the zone-boundary point k = (0.5, 0, −0.5) (one valley, 0.23 eV lower). Here k is in the reciprocal axes of the conventional cell. Valleys with a barrier of under 15 meV between them count as one. Where two bands cross, the interpolation can make the crossing look like a valley.", "The sums count the calculated bands' states within 1.2 eV of the band edges, with BoltzTraP2's limit on the Fermi function's argument (fd._FD_XMAX) set to 60. For the second set, our script finds the mean squared velocity at each energy in bins of 0.005 meV, on up to eight randomly shifted k-meshes.", "BoltzTraP2 interpolated the bands from 599 k-points that symmetry leaves distinct, and misses further points near the edges by about 2 meV. As a check, the sums were repeated with those further points in the interpolation, with other random shifts. That changes the given tables of Seebeck coefficients and conductivities by 1% or less, with a coefficient's size taken as at least 86 μV/K and at most 500.", "At 900 K and light doping, the undoped crystal's own electrons and holes shrink the second set's values. Those values then hang on the gap.", "The undoped values hang on the gap, and the coefficient above all on the assumption that electrons and holes have the same relaxation time. At 900 K they hold only for a perfect crystal, since a real one's defects can outnumber so few carriers. At 300 and 600 K so few carriers cross the gap that they aren't given.", "The highest power factor is sought among the dopings of 10¹⁷ to 10²¹ per cm³ that give the coefficient the carriers' own sign, and leave the Fermi level within 0.5 eV of the gap. At 600 and 900 K it is still rising at one of those limits."]}, "run_times": {"this_property": ["r²SCAN+SOC single point with band energies, 9 runs (8 atoms, 60 k-points): from 8 s (bands at 12 k-points) to 32 s (bands at 101 k-points) on 16 vCPUs (Intel Xeon), summing to 3.2 min.", "Gaussian-process model of a hybrid's correction to the bands, 4 runs: 2 to 3 s each on 4 vCPUs (AMD EPYC), summing to 11 s.", "HSE06+SOC single point with band energies, 3 runs (8 atoms, 30 k-points, light settings): from 83 s (bands at 15 k-points) to 1.7 min (bands at 18 k-points) on 16 vCPUs (Intel Xeon), summing to 4.5 min.", "HSE06+SOC single point with band energies, 6 runs (8 atoms, 30 k-points, light settings): from 76 s (bands at 11 k-points) to 16 min (bands at 161 k-points) on 16 vCPUs (Intel Xeon), summing to 49 min.", "BoltzTraP2, band interpolation and Boltzmann transport, 2 runs (8 atoms, 7 bands): 21 s (599 irreducible k-points) and 25 s (639 irreducible k-points) on 4 vCPUs (AMD EPYC).", "BoltzTraP2, band interpolation and search for valleys (8 atoms, 7 bands, 599 irreducible k-points): 7 s on 4 vCPUs (AMD EPYC).", "Together these used 15 vCPU-hours."]}}